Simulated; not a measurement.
{"formula": "Ta4MoIr5", "space_group": "P4/mmm", "property": "optical response and colour of a metal", "method": {"name": "r²SCAN", "program": "dft", "known_error": "In our tests on 21 metals, its reflectance near 633 nm missed the measured one by 4 percentage points in the median, but by 19 to 28 in copper, TiN and AuAl₂, and in an earlier test by 38 in VN."}, "notes": ["The spectrum is that of independent particles, without local fields or spin–orbit coupling. The free electrons' damping isn't calculated, but taken as 0.1 eV. The transitions between bands are smeared by 0.1 eV, and their lifetimes, which would smooth peaks and dips, are left out.", "A reflectance is a flat surface's at normal incidence, and the colour is that of its mirror reflection in daylight. They and ε are means over polarisations. The film is free-standing and has that mean ε, and the sunlight is AM1.5G. The sphere is far smaller than the wavelength, and a value for a range is a mean over photon energy.", "The lowest plasmon is taken as the first energy at which ε₁ rises through zero with an ε₂ under 2, or under 5 if that zero is sharp. The strongest peak of energy loss can lie far higher. Over 8 eV ε₁ often grazes zero, so the plasmon can be many eV wide, and another zero could have counted. Its energy hasn't been tested against measurement."], "values": {"unscreened_plasma_energy_of_free_electrons_eV": 7.19, "least_unscreened_plasma_energy_over_polarisations_eV": 6.34, "polarisation_of_plasmon_and_onset": "across c", "lowest_plasmon_eV": 14.39, "interband_onset_eV": null, "reflectance_percent": {"450 nm": 58, "550 nm": 53, "633 nm": 48, "650 nm": 47}, "permittivity_at_633_nm": {"ε1": 12, "ε2": 19}, "interband_ε2": {"0.5 eV": 34, "0.75 eV": 23, "1 eV": 14, "1.25 eV": 9.7, "1.5 eV": 10, "2 eV": 19, "3 eV": 26, "5 eV": 13}, "colour_CIELAB": {"L*": 77, "a*": -2, "b*": -5, "C*": 6}, "sunlight_absorbed_by_an_opaque_piece_percent": 38, "daylight_through_a_10_nm_film_percent": 17, "width_of_hyperbolic_range_eV": 0.0, "absorption_of_a_small_sphere_in_water_um2_per_um3": {"400 to 700 nm": 8.5, "700 to 1350 nm": 7.0}, "mean_interband_ε2_from_800_to_2500_nm": 17}, "structure": {"cell": {"a": 2.842, "c": 19.322}, "sites": [["Ta", "2g", 0, 0, 0.1992], ["Ta", "2g", 0, 0, 0.3996], ["Mo", "1a", 0, 0, 0], ["Ir", "1d", 0.5, 0.5, 0.5], ["Ir", "2h", 0.5, 0.5, 0.0969], ["Ir", "2h", 0.5, 0.5, 0.2996]], "relaxed_in": "r²SCAN", "starting_structure": "a calculated one from the Alexandria database"}, "ground_state": {"method": "r²SCAN", "program": "dft", "energy_above_hull_meV_per_atom": 52, "magnetic_order": "none"}, "notes_on_the_results": {"notes": ["The free electrons' plasma energy is 7.19 eV (7.6 across c and 6.3 along c). The plasmon is given for light polarised across c, where the crystal conducts best. That polarisation's ε₁ first rises through zero at 1.53 eV, but with an ε₂ of 13 that is too damped to count as a plasmon. The lowest zero that is sharp, or has little loss, is the plasmon at 14.39 eV.", "Up to 8 eV, the mean ε₂ of the transitions between bands has a local peak of 30 at 2.6 eV. For light polarised across c, the ε₂ of the transitions between bands is already over 1 at 0.3 eV, the lowest energy that is looked at, so no onset is given. A clear window, in which it stays under 1 just above the plasmon, is looked for only where the plasmon lies under 5 eV.", "At 633 nm, depending on the polarisation, it reflects 49% across c and 45% along c, a contrast of 5 points by the unrounded values.", "Between 0.5 and 5 eV, a small sphere of it in water absorbs with its most prominent peak at 1.45 eV, where its cross-section for each volume is 14 μm² per μm³ and ε is −2.2 + 9.9i for the polarisation that absorbs most. By 5 eV that cross-section has risen further, to 40. The sphere's plasmon needs ε₁ near −3.5 and a small ε₂.", "From 2.72 eV to 4.66 eV, ε₁ is negative for one polarisation and positive for another. But to count as hyperbolic it has to be larger in size than ε₂ in both, and no such range is 0.05 eV wide. Within that stretch it comes nearest at 4.20 eV, where ε is −5.4 + 15i across c and 4.1 + 16i along c."]}, "run_times": {"this_property": ["r²SCAN single point with independent-particle optics (10 atoms, 484 k-points, 242-point k-mesh for the optics, 178 bands, k·p interpolation between the k-points): 2.8 min on 4 vCPUs (AMD EPYC)."]}}